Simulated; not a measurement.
{"formula": "Li4P2S6", "space_group": "P-3m1", "property": "point defect", "of": {"defect": "Se on S's site", "site": ["S", "6i", 0.2253, 0.7747, 0.2392]}, "method": {"name": "HSE06 supercell at one k-point, with the atoms held where r²SCAN left them after a search in PBEsol, and corrected for its size", "program": "VASP 6.6.1, with our DFT code for the band gap and the permittivities, and pydefect 0.10.1 for the correction", "known_error": "This sort of defect wasn't checked systematically, but donors' levels deeper than 0.1 eV were 0.3 eV from measured ones on average, and anion vacancies' 0.5 eV; it binds localised holes less deeply than our study in r²SCAN, by up to 2 eV in the widest gaps."}, "notes": ["An electron that might trap itself beside it wasn't sought. Only the nearest neighbours are listed, so longer bonds may be left out.", "The remaining notes are on the crystal's structure and ground state.", "The gap in r²SCAN is typically 20 to 30% too narrow, by our tests."], "caution": "Some of these results are doubtful; see the notes after them.", "values": {"host_band_gap_eV": 3.72, "stable_charges": null, "transition_levels": [{"charges": "0/-2", "above_valence_band_eV": null, "below_conduction_band_eV": null}]}, "structure": {"cell": {"a": 10.541, "c": 6.608}, "sites": [["Li", "6g", 0.3331, 0, 0], ["Li", "6h", 0.3335, 0, 0.5], ["P", "2c", 0, 0, 0.3302], ["P", "2d", "1/3", "2/3", 0.1654], ["P", "2d", "1/3", "2/3", 0.8239], ["S", "6i", 0.1082, 0.8918, 0.7412], ["S", "6i", 0.2253, 0.7747, 0.2392], ["S", "6i", 0.4416, 0.5584, 0.7534]], "relaxed_in": "r²SCAN", "starting_structure": "a calculated one from the Materials Cloud three-dimensional crystals database, as copied in the data set Massive Atomic Diversity"}, "ground_state": {"method": "r²SCAN", "program": "our DFT code", "energy_above_hull_meV_per_atom": 0, "magnetic_order": "none"}, "notes_on_the_results": {"notes": ["Charges from +2 to −2 were calculated, in a supercell of 72 atoms whose images lie 10.5 Å apart. There, at one mean-value k-point, away from Γ, VASP relaxed 18 defect structures with PBEsol, and then, with r²SCAN, the best at each charge that the defect held. A relaxation stops, often at its first step in the second functional, once it is predicted to gain under 4 meV more in the first or 8 meV in the second, and that gain is counted. One that runs out of steps may have up to 50 meV left. The size correction (after Kumagai and Oba) uses a static permittivity of 9.2 to 11.3 by axis. Of three sites it is on the one that is lowest at a charge of 0, by 0.00 and 0.01 eV in PBEsol. Its other charges were started only there, and on another site its levels may differ.", "VASP then ran HSE06 on five of the defect's structures and on the perfect cell, with the atoms held. Those are the states that were stable in r²SCAN or might become so, and the hybrid hasn't tested any other charge. The valence-band top is the perfect cell's highest level, moved by r²SCAN's step from its k-point to the true top, and the gap of 3.7 eV is HSE06's by our DFT code.", "The study in r²SCAN has these doubts. At a charge of −2, but for the move of the conduction-band bottom to HSE06's, electrons are bound hardly more deeply than in the perfect crystal, if at all, and may lie on the host. So that charge isn't counted. Whether a charge more negative than 0 is stable isn't known, since that turns on an energy that this method can't give. The hybrid ran only on its structures, so a level beside a charge of −2 isn't settled here either.", "As the Fermi level rises through the gap, the defect's charge seems to go from 0 to −2. (0/−2) isn't settled, and came out 2.78 eV above the valence-band top and 0.95 eV below the conduction-band bottom. It takes more than one electron at once (negative U), and there the charge −1 lies 0.76 eV higher. No positive state was found to be stable in the gap (though the crossing (+1/0) lies only 0.04 eV inside the valence band).", "Counting from the valence-band top, the study from r²SCAN's energies, in the same gap, has (+1/0) at 0.30 eV; (0/−2) at 2.76 eV. That study's energy at a charge of +1 isn't plain r²SCAN's, whose self-interaction tends to spread a carrier. The trapped hole's energy is taken from its orbital, as calculated in the same structure without that carrier. Not all of that study's levels are settled.", "At a charge of 0, it has 1 P at 2.18 Å and 2 Li at 2.64 Å, where S had 1 P at 2.03 Å and 2 Li at 2.59 Å. At a charge of −2, it has 1 P at 2.17 Å, where S had 1 P at 2.03 Å, and one P atom has moved 1.4 Å towards the defect's site.", "HSE06 often makes so wide a gap too narrow, by a few tenths of an eV or, in the widest, by over 2 eV, so levels may lie further from one edge or both than is given, and one just inside the true gap may be missed.", "The remaining notes are on the crystal's structure and ground state.", "Learned potentials relaxed some other structures of this formula and put them higher, and DFT didn't calculate them, so one may still be lower."]}, "run_times": {"this_property": ["Our DFT code, r²SCAN single point (36 atoms, 18 k-points): 13 s on 4 vCPUs (Intel Xeon).", "Our DFT code, HSE06 single point with band energies (36 atoms, 9 k-points, bands at 2 k-points): 2.0 min on 16 vCPUs (Intel Xeon).", "Our DFT code, r²SCAN single point with band energies (36 atoms, 36 k-points, bands at 4 k-points): 13 s on 16 vCPUs (AMD EPYC).", "Our DFT code, r²SCAN DFPT Γ-point phonons, permittivity and Born charges with their ground state (36 atoms, 18 k-points, further k-points of its own for the field's response): 63 s on 16 vCPUs (Intel Xeon).", "pydefect, finite-size charge corrections, 35 runs: 1 to 5 s each on 4 vCPUs (AMD EPYC), summing to 1.7 min.", "Its runs, timed or not, include those on the perfect crystal, and the semilocal search for the defect's structures."]}}